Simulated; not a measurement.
{"formula": "CsNaSiS3", "space_group": "P-1", "property": "relaxed structure and formation energy", "method": {"name": "r²SCAN+rVV10", "program": "dft"}, "notes": ["The hull is built from a list of measured and predicted phases of these elements, in the same method. Most of those were relaxed by a learned potential and then loosely by DFT, which in a few left the potential's cell as it was.", "A label such as S1 counts that element's sites, in the structure's order.", "The formation energy is relative to bcc Cs, bcc Na, diamond Si and orthorhombic S₈.", "Our list of phases has no other structure of this formula, so none was compared.", "The gap in r²SCAN+rVV10 is typically 20 to 30% too narrow, by our tests."], "caution": "Some of these results are doubtful; see the notes after them.", "values": {"formation_energy_eV_per_atom": -1.261, "energy_above_hull_meV_per_atom": 13, "cohesive_energy_eV_per_atom": 3.92, "band_gap_eV": 3.5, "gap_is_direct": false, "least_direct_gap_eV": 3.61, "density_g_per_cm3": 2.84, "volume_Å3_per_atom": 27.31, "magnetic_order": "none", "dimensions_of_bonding": 3, "is_polar": false, "nearest_neighbours_Å": {"Si–S": 2.06, "Na–S": 2.8, "Cs–S": 3.46}, "neighbours": {"Cs": "8 S at 3.46 to 3.99 Å [1 more S at 4.43 Å]", "Na": "5 S at 2.80 to 2.89 Å [distorted NaS₅ trigonal bipyramid]", "Si": "4 S at 2.06 to 2.21 Å [SiS₄ tetrahedron, angles 93 to 116°]", "S1": "1 Si at 2.06 Å, 2 Na at 2.80 Å and 2 Cs at 3.46 and 3.55 Å", "S2": "2 Si at 2.20 and 2.21 Å (87° apart), 1 Na at 2.89 Å and 3 Cs (1 at 3.57, 1 at 3.80 and 1 at 3.99 Å)", "S3": "1 Si at 2.08 Å, 2 Na at 2.83 and 2.87 Å and 3 Cs (1 at 3.59, 1 at 3.60 and 1 at 3.63 Å)"}, "shortest_distances_of_other_pairs_Å": {"Si–Si": 3.02, "Na–Si": 3.3}, "lowest_mixture_of_other_formulas": [{"formula": "Na6Si2S7", "space_group": "C2/c", "share_of_atoms": 0.417, "formation_energy_eV_per_atom": -1.248, "structure_is_by_analogy": true}, {"formula": "Cs2SiS3", "space_group": "C2/m", "share_of_atoms": 0.333, "formation_energy_eV_per_atom": -1.355, "structure_is_from": "the Materials Project"}, {"formula": "Cs2Si2S5", "space_group": "C2/c", "share_of_atoms": 0.25, "formation_energy_eV_per_atom": -1.208, "structure_is_by_analogy": true}], "energy_above_that_mixture_meV_per_atom": 13}, "structure": {"cell": {"a": 7.091, "b": 7.195, "c": 7.298, "alpha": 84.17, "beta": 77.81, "gamma": 64.22}, "sites": [["Cs", "2i", 0.2199, 0.4203, 0.1923], ["Na", "2i", 0.4379, 0.7878, 0.3903], ["Si", "2i", 0.1385, 0.9313, 0.8093], ["S", "2i", 0.2052, 0.1357, 0.6174], ["S", "2i", 0.2073, 0.9526, 0.0856], ["S", "2i", 0.2745, 0.6269, 0.7231]], "relaxed_in": "r²SCAN+rVV10", "before_relaxation": {"source": "a calculated one from the Open Quantum Materials Database", "space_group": "P-1", "cell": {"a": 7.06, "b": 7.13, "c": 8.173, "alpha": 78.22, "beta": 68.02, "gamma": 65.49}, "sites": [["Cs", "2i", 0.2087, 0.4238, 0.1881], ["Na", "2i", 0.456, 0.7842, 0.4024], ["Si", "2i", 0.1363, 0.9328, 0.8135], ["S", "2i", 0.1813, 0.1412, 0.5969], ["S", "2i", 0.2189, 0.9792, 0.0354], ["S", "2i", 0.2948, 0.6236, 0.7474]]}}, "notes_on_the_results": {"notes": ["DFT reaches this structure both by itself and after a learned potential has taken the relaxation's first steps. No distortion of lower symmetry was looked for, except any that an order of spins or orbitals brings, so the crystal may be unstable against one.", "The crystal's relaxation moved far from the starting structure.", "Through its 5 S, Na shares edges with 2 Na and 1 Si, and corners with 4 Si. Through its 4 S, Si shares edges with 1 Na and 1 Si, and corners with 4 Na. That count leaves out Cs.", "No moments survive from a start with parallel spins.", "The band gap is indirect, from a point near k = (0.16, −0.09, 0.21) to a point near k = (0.41, 0.64, 0.3). The least direct gap lies at a point near k = (0.58, 0.3, −0.17). Here k is in the reciprocal axes of the conventional cell."], "on_the_method": {"known_error": "On compounds with a large volume per atom in our tests, it missed measured formation enthalpies by 0.06 eV per atom and volumes by 1.7% on average. Its competing phases and elements may have used any of our builds. Put on one zero, their energies agreed within 0.13 meV per atom in nine of ten, but about one magnetic run in fifty ended in another state."}}, "run_times": {"relaxation_and_ground_state": ["The learned potential PET-MAD, first guess at the structure, which DFT may not use (12 atoms): 28 s on 4 vCPUs (AMD EPYC).", "r²SCAN+rVV10 single point, 3 runs (12 atoms): from 6 s (36 k-points, spin-polarised) to 12 s (140 k-points) on 16 vCPUs (Intel Xeon), summing to 26 s.", "r²SCAN+rVV10 relaxation, 4 runs (12 atoms): from 9 s (36 k-points, 2 steps) to 17 s (36 k-points, 11 steps) on 16 vCPUs, summing to 46 s.", "r²SCAN+rVV10 single point with band energies, 3 runs (12 atoms, 36 k-points): from 8 s (bands at 78 k-points) to 17 s (bands at 141 k-points) on 16 vCPUs, summing to 35 s.", "Together these used 30 vCPU-minutes."]}}